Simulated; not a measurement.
{"formula": "ZnCoTeO6", "space_group": "P-31c", "property": "a calculation that gave no result", "of": {"calculation": "magnetocrystalline anisotropy", "settings": {"functional": "r2SCAN", "self-consistent": false}}, "method": {"name": "magnetocrystalline anisotropy, for the crystal as relaxed in r²SCAN+U (U = 2.3 eV on Co)", "program": "dft"}, "notes": ["The remaining notes are on the crystal's structure and ground state.", "In our tests on oxides, the gap in r²SCAN with a U missed measured ones by 0.5 eV on average, and was about as often too wide as too narrow.", "r²SCAN+U can choose the wrong magnetic order, or give one to a crystal that really has none."], "structure": {"cell": {"a": 4.941, "c": 8.939}, "sites": [["Zn", "2b", 0, 0, 0], ["Co", "2c", "1/3", "2/3", 0.25], ["Te", "2d", "2/3", "1/3", 0.25], ["O", "12i", 0.0088, 0.3588, 0.135]], "relaxed_in": "r²SCAN+U (U = 2.3 eV on Co)", "starting_structure": "a calculated one from the Alexandria database"}, "ground_state": {"method": "r²SCAN+U", "program": "dft", "energy_above_hull_meV_per_atom": 60, "magnetic_order": "antiferromagnetic"}, "notes_on_the_results": {"notes": ["The anisotropy is not settled, since the spins' response to spin–orbit coupling comes out unstable. An unstable response may be the method's fault, or the calculated collinear order may be no minimum."]}, "run_times": {"this_calculation": ["r²SCAN single point with force-theorem magnetic anisotropy, 2 runs (36 atoms, 45 k-points, spin-polarised): 61 s to 2.3 min each on 16 vCPUs (AMD EPYC).", "r²SCAN single point with force-theorem magnetic anisotropy, stopped by an error, 3 runs (36 atoms, 54 k-points, spin-polarised): 1.7 to 3.8 min each on 16 vCPUs (AMD EPYC), summing to 8.3 min.", "Together these used 3.1 vCPU-hours."]}}